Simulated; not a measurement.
{"material": "amorphous SiO₂/largely crystalline HfO₂ with an oxide layer of 75% W and 25% Rb", "family": "dipole layers between amorphous silica and largely crystalline hafnia", "design": {"dopant": "W", "codopant": "Rb", "share": 25}, "added_cations_1e14_per_cm2": {"Rb": 1.81, "W": 5.44}, "method": "Learned potentials made this structure. NEP89 quenched the two films, and PET-MAD relaxed them, and then, with every mass set to 25 u, melted the middle of the stack at 5000 K, held it at 3200 K for 4.5 ps, cooled it to 1400 K in 9 ps and then to 100 K, and relaxed it. r²SCAN at 500 eV (PAW, Γ point, dipole correction) then relaxed it for up to 12 steps, towards 0.12 eV/Å. Atoms tagged 0 stayed where the potentials put them, and those tagged 2 moved as one body. The undoped stacks' and crystalline oxides' values were calculated beforehand in the DFT code, with the same PAW files. A threshold shift is the vacuum step of a blank, which is the same stack with a layer of HfO₂, less this stack's.", "check_against_measurements": "This method missed its check: for six elements, differences between mean shifts were 0.32 V off, where 0.25 was allowed and predicting no change gives 0.44. That supports a large change's direction, and not its size. The other quantities are unchecked. No measured shift was compared for Rb. No measured shift was compared for W.", "limits": "There is no silicon channel, gate metal or fixed charge, and the layer was put at the interface by hand. The potentials have no explicit long-range electrostatics. PET-MAD's energies favour large dipoles more than r²SCAN's do, so it probably exaggerates differences between layers. The slab's free faces can set its gap. The melt's height is fixed by an assumed volume for each oxide, which the added thickness mostly repeats.", "note": "This is one small glass. Its step scatters from glass to glass by 0.6 to 1.2 V, depending on the layer, so only the mean of many is a prediction. A state's shares are as the DFT code divides it among the atoms, and another division would give other shares.", "zero_of_the_shifts": "The blank only adds HfO₂ to HfO₂, which should shift nothing, yet its vacuum step lies 0.26 ± 0.05 V from that of the stack with no layer, for an unknown cause. So the zero of these shifts is unsure by about that much, and those from the blank were mostly more negative than the measured ones.", "threshold_shift_of_all_cells_V": {"mean": -0.943, "standard_error": 0.091, "cells": 125, "mean_from_the_stack_with_no_layer": -0.665}, "r2SCAN": {"vacuum_step_hafnia_less_silica_eV": -0.265, "slab_gap_eV": 2.589, "highest_filled_state_shares": {"Si": 0.0, "O": 0.95, "Hf": 0.05, "W": 0.0, "Rb": 0.0}, "lowest_empty_state_shares": {"Si": 0.0, "O": 0.34, "Hf": 0.01, "W": 0.65, "Rb": 0.0}, "threshold_shift_V": -1.587, "largest_force_left_eV_per_angstrom": 0.09, "dopants": {"Rb": {"effective_coordination_number": 5.8, "oxygen_bond_angstrom": 2.933, "share_of_its_oxygens_on_Si": 0.09, "share_of_its_oxygens_on_Hf": 0.55}, "W": {"effective_coordination_number": 4.48, "oxygen_bond_angstrom": 1.841, "share_of_its_oxygens_on_Si": 0.0, "share_of_its_oxygens_on_Hf": 0.45}}, "Si_O_Si_bridges": 48, "oxygens_on_one_Si": 0, "O_O_bonds": 0}, "structure_from_the_learned_potentials": {"cell_angstrom": [10.5, 10.5, 30.0], "elements": "Si Si Si O O O O O Si O O O O O O O O O Si O Si O O O Si O O O O O Si O Si O O Si Si O Si Si Si O O O Si O O O Si O O Si O Si Si O O O O O O O O Si O O O Si Si O Si Si Hf O O Hf Hf O Hf O O O O O O Hf O Hf O Hf Hf O O Hf Hf O O O O Hf O O Hf O O O O Hf Hf Hf O Hf O O O O O Hf O O O O O Hf O Hf Hf O Hf O O O Hf O Hf O O O O O Hf O O O O O W O O Rb O O O O O O O W Rb W O O W O O O O O W W O", "tags": "101000110010010110110100101010110101100011110110011011010001100101011000122122212221121222221212122211121121112211112121112121221111222221211121111111111111111111111111111", "positions_angstrom": [[4.969, 8.107, 11.139], [5.356, 6.507, 5.672], [5.492, 1.665, 9.021], [4.18, 5.397, 5.511], [1.628, 4.806, 5.44], [1.114, 8.47, 7.606], [4.584, 2.456, 10.111], [4.77, 3.928, 12.241], [8.049, 5.33, 5.884], [6.78, 2.412, 8.337], [0.076, 1.517, 12.296], [6.089, 2.103, 5.82], [2.906, 4.525, 7.735], [2.854, 2.064, 12.219], [0.042, 10.028, 5.807], [8.728, 3.15, 11.384], [5.004, 6.673, 11.932], [6.75, 5.894, 5.079], [2.948, 5.592, 8.943], [5.916, 9.222, 11.861], [1.043, 8.726, 6.014], [5.491, 7.958, 9.61], [2.514, 9.02, 5.455], [9.442, 9.755, 8.14], [0.361, 1.785, 9.29], [4.476, 9.098, 7.358], [3.4, 8.541, 11.014], [7.927, 3.803, 6.392], [1.791, 10.108, 12.272], [8.487, 1.21, 6.589], [9.682, 4.177, 10.558], [9.521, 1.13, 9.958], [0.017, 8.71, 8.764], [10.45, 5.134, 11.644], [3.513, 2.834, 5.798], [1.591, 1.147, 11.76], [9.139, 1.569, 11.474], [0.571, 7.324, 5.354], [4.574, 1.642, 6.171], [4.758, 7.742, 8.192], [4.381, 2.43, 11.73], [0.279, 3.362, 9.657], [6.13, 0.435, 9.894], [5.396, 1.297, 12.298], [0.358, 5.767, 5.792], [1.638, 1.235, 10.127], [0.889, 9.168, 10.035], [5.62, 6.753, 7.255], [9.351, 6.058, 8.318], [1.601, 5.856, 9.818], [8.857, 5.026, 9.463], [4.083, 9.208, 5.777], [4.088, 5.161, 10.012], [1.327, 5.949, 11.42], [9.804, 0.37, 7.011], [9.673, 7.401, 9.15], [4.896, 7.964, 5.053], [0.142, 5.61, 7.413], [4.504, 1.344, 7.776], [7.911, 0.609, 11.944], [2.635, 5.392, 12.188], [0.369, 1.413, 7.716], [4.37, 0.25, 5.354], [4.167, 5.3, 11.632], [9.456, 5.36, 5.057], [1.137, 7.488, 11.943], [3.315, 7.041, 8.358], [1.833, 8.816, 11.297], [6.365, 0.255, 11.501], [8.207, 6.273, 7.204], [3.06, 4.377, 6.112], [7.349, 2.369, 6.801], [6.357, 7.58, 19.826], [9.853, 5.242, 24.891], [6.356, 8.049, 24.946], [8.1, 10.299, 20.768], [1.107, 9.2, 24.515], [9.855, 10.492, 24.892], [8.104, 3.949, 24.52], [9.369, 5.393, 17.201], [1.105, 7.73, 23.125], [1.103, 5.206, 22.933], [2.854, 5.242, 24.886], [1.313, 1.084, 19.331], [7.677, 6.631, 15.477], [2.855, 1.366, 23.416], [8.042, 6.165, 19.229], [8.107, 9.199, 24.52], [6.352, 2.799, 24.947], [6.354, 1.363, 23.422], [1.104, 3.95, 24.515], [8.102, 2.478, 23.133], [6.316, 3.813, 20.894], [2.856, 6.616, 23.417], [8.128, 4.785, 20.796], [4.613, 10.455, 22.934], [6.253, 9.108, 21.134], [2.856, 8.052, 24.942], [4.61, 5.206, 22.935], [4.605, 3.95, 24.517], [10.287, 2.604, 17.281], [2.745, 6.351, 21.279], [1.106, 10.195, 20.781], [8.105, 7.729, 23.131], [9.873, 9.073, 21.084], [6.465, 6.273, 21.346], [8.104, 5.203, 22.936], [2.729, 7.527, 19.509], [9.883, 7.672, 19.599], [2.849, 2.382, 19.641], [4.607, 7.73, 23.128], [9.853, 1.364, 23.419], [1.064, 8.814, 19.223], [9.896, 3.803, 20.999], [3.037, 2.586, 17.331], [4.774, 9.009, 18.908], [8.104, 10.454, 22.937], [6.286, 2.289, 19.382], [6.354, 5.24, 24.894], [9.802, 1.13, 21.2], [6.422, 4.776, 17.068], [2.94, 9.077, 20.855], [1.103, 10.455, 22.933], [10.069, 2.35, 19.44], [9.858, 8.051, 24.943], [4.605, 10.287, 20.817], [4.608, 9.2, 24.517], [1.103, 2.479, 23.126], [1.104, 4.977, 20.81], [2.917, 3.825, 21.081], [6.422, 1.158, 21.242], [1.051, 6.341, 19.296], [6.356, 6.613, 23.42], [4.605, 2.48, 23.127], [9.854, 6.615, 23.418], [6.355, 10.49, 24.896], [2.856, 10.492, 24.885], [6.535, 9.613, 16.798], [2.853, 2.802, 24.941], [7.14, 0.48, 18.913], [4.608, 4.983, 20.869], [2.854, 1.097, 21.33], [9.855, 2.801, 24.944], [9.811, 6.346, 21.221], [5.746, 2.458, 17.285], [6.355, 7.349, 17.75], [10.472, 4.167, 16.401], [8.86, 0.293, 16.16], [4.183, 4.635, 15.491], [1.249, 0.114, 16.63], [4.608, 3.688, 19.131], [3.94, 10.114, 16.359], [3.565, 5.316, 17.73], [4.601, 6.557, 19.646], [1.581, 4.893, 16.294], [8.047, 8.705, 19.474], [1.183, 3.61, 19.273], [4.884, 8.85, 17.022], [9.901, 7.587, 14.317], [3.299, 6.289, 16.061], [9.487, 0.315, 18.782], [8.169, 3.156, 19.286], [8.338, 9.979, 17.578], [3.104, 7.699, 17.427], [4.486, 1.159, 19.385], [4.75, 7.438, 15.678], [9.226, 8.357, 17.396], [9.915, 3.957, 14.793], [4.412, 3.676, 17.134], [7.546, 6.097, 17.109], [2.124, 6.922, 14.945]]}, "structure_after_r2SCAN": {"cell_angstrom": [10.5, 10.5, 30.0], "elements": "Si Si Si O O O O O Si O O O O O O O O O Si O Si O O O Si O O O O O Si O Si O O Si Si O Si Si Si O O O Si O O O Si O O Si O Si Si O O O O O O O O Si O O O Si Si O Si Si Hf O O Hf Hf O Hf O O O O O O Hf O Hf O Hf Hf O O Hf Hf O O O O Hf O O Hf O O O O Hf Hf Hf O Hf O O O O O Hf O O O O O Hf O Hf Hf O Hf O O O Hf O Hf O O O O O Hf O O O O O W O O Rb O O O O O O O W Rb W O O W O O O O O W W O", "tags": "101000110010010110110100101010110101100011110110011011010001100101011000122122212221121222221212122211121121112211112121112121221111222221211121111111111111111111111111111", "positions_angstrom": [[4.959, 8.105, 11.142], [5.356, 6.507, 5.672], [5.491, 1.667, 9.024], [4.18, 5.397, 5.511], [1.628, 4.806, 5.44], [1.114, 8.47, 7.606], [4.578, 2.455, 10.108], [4.768, 3.928, 12.238], [8.049, 5.33, 5.884], [6.78, 2.412, 8.337], [0.07, 1.517, 12.274], [6.089, 2.103, 5.82], [2.906, 4.525, 7.735], [2.849, 2.064, 12.209], [0.042, 10.028, 5.807], [8.709, 3.143, 11.358], [4.998, 6.675, 11.93], [6.75, 5.894, 5.079], [2.948, 5.591, 8.949], [5.908, 9.223, 11.854], [1.043, 8.726, 6.014], [5.482, 7.958, 9.61], [2.514, 9.02, 5.455], [9.442, 9.755, 8.14], [0.358, 1.785, 9.29], [4.476, 9.098, 7.358], [3.393, 8.544, 11.006], [7.927, 3.803, 6.392], [1.779, 10.108, 12.264], [8.487, 1.21, 6.589], [9.676, 4.176, 10.553], [9.518, 1.124, 9.95], [0.017, 8.71, 8.764], [10.45, 5.117, 11.632], [3.513, 2.834, 5.798], [1.589, 1.145, 11.75], [9.127, 1.569, 11.463], [0.571, 7.324, 5.354], [4.574, 1.642, 6.171], [4.758, 7.742, 8.192], [4.377, 2.433, 11.729], [0.27, 3.36, 9.649], [6.127, 0.438, 9.892], [5.394, 1.3, 12.29], [0.358, 5.767, 5.792], [1.638, 1.237, 10.118], [0.885, 9.179, 10.03], [5.62, 6.753, 7.255], [9.351, 6.058, 8.318], [1.6, 5.851, 9.817], [8.853, 5.021, 9.452], [4.083, 9.208, 5.777], [4.09, 5.162, 10.014], [1.317, 5.948, 11.423], [9.804, 0.37, 7.011], [9.672, 7.402, 9.144], [4.896, 7.964, 5.053], [0.142, 5.61, 7.413], [4.504, 1.344, 7.776], [7.907, 0.599, 11.931], [2.629, 5.39, 12.182], [0.369, 1.413, 7.716], [4.37, 0.25, 5.354], [4.162, 5.302, 11.637], [9.456, 5.36, 5.057], [1.117, 7.489, 11.916], [3.315, 7.041, 8.358], [1.825, 8.812, 11.294], [6.356, 0.253, 11.501], [8.207, 6.273, 7.204], [3.06, 4.377, 6.112], [7.349, 2.369, 6.801], [6.142, 7.738, 19.655], [9.626, 5.392, 24.726], [6.129, 8.199, 24.781], [7.842, 10.433, 20.641], [0.879, 9.35, 24.35], [9.628, 10.642, 24.727], [7.876, 4.099, 24.355], [9.117, 5.485, 16.954], [0.878, 7.88, 22.96], [0.876, 5.356, 22.768], [2.626, 5.392, 24.722], [1.109, 1.254, 19.175], [7.493, 6.885, 15.295], [2.628, 1.516, 23.252], [7.825, 6.328, 19.031], [7.88, 9.349, 24.355], [6.124, 2.949, 24.782], [6.127, 1.513, 23.257], [0.877, 4.1, 24.35], [7.875, 2.628, 22.968], [6.114, 3.961, 20.748], [2.628, 6.766, 23.252], [7.922, 4.946, 20.625], [4.386, 10.605, 22.769], [6.02, 9.253, 20.973], [2.628, 8.202, 24.777], [4.383, 5.356, 22.77], [4.378, 4.1, 24.352], [10.131, 2.772, 17.093], [2.51, 6.508, 21.112], [0.881, 10.35, 20.611], [7.878, 7.879, 22.966], [9.642, 9.228, 20.9], [6.268, 6.427, 21.166], [7.877, 5.353, 22.772], [2.506, 7.695, 19.36], [9.666, 7.819, 19.423], [2.65, 2.552, 19.47], [4.38, 7.88, 22.964], [9.625, 1.514, 23.254], [0.842, 8.977, 19.057], [9.684, 3.946, 20.836], [2.855, 2.799, 17.138], [4.534, 9.183, 18.752], [7.877, 10.604, 22.772], [6.104, 2.452, 19.228], [6.127, 5.39, 24.729], [9.551, 1.269, 20.97], [6.215, 4.99, 16.799], [2.711, 9.241, 20.697], [0.876, 10.605, 22.768], [9.851, 2.516, 19.253], [9.631, 8.202, 24.778], [4.374, 10.452, 20.656], [4.381, 9.35, 24.352], [0.875, 2.629, 22.96], [0.884, 5.13, 20.649], [2.714, 3.99, 20.905], [6.19, 1.305, 21.08], [0.832, 6.499, 19.133], [6.129, 6.764, 23.256], [4.378, 2.63, 22.962], [9.627, 6.765, 23.253], [6.128, 10.64, 24.73], [2.629, 10.642, 24.72], [6.317, 9.807, 16.701], [2.626, 2.952, 24.776], [7.058, 0.691, 18.772], [4.408, 5.138, 20.709], [2.641, 1.263, 21.154], [9.628, 2.952, 24.779], [9.572, 6.492, 21.044], [5.57, 2.654, 17.139], [6.108, 7.508, 17.579], [10.321, 4.334, 16.217], [8.689, 0.138, 15.846], [3.938, 4.831, 15.302], [1.104, 0.355, 16.497], [4.428, 3.862, 18.964], [3.752, 10.277, 16.169], [3.438, 5.509, 17.566], [4.378, 6.737, 19.521], [1.384, 5.179, 16.23], [7.821, 8.896, 19.285], [0.966, 3.771, 19.109], [4.678, 9.019, 16.868], [9.756, 8.094, 14.361], [3.092, 6.479, 15.893], [9.392, 0.462, 18.4], [7.967, 3.365, 19.096], [8.181, 10.063, 17.397], [2.87, 7.876, 17.263], [4.292, 1.33, 19.221], [4.548, 7.626, 15.51], [8.989, 8.368, 17.28], [9.906, 4.06, 14.579], [4.244, 3.877, 16.964], [7.346, 6.309, 16.911], [1.954, 7.118, 14.743]]}, "run_times": ["melt and quench of 2 cells with the learned potential PET-MAD, 64 runs (171 atoms): 2,789 to 5,677 s each on 4 vCPUs (AMD EPYC, Intel Xeon).", "r²SCAN relaxation, 128 runs (171 atoms): 146 to 1,477 s each on 16 vCPUs (AMD EPYC, Intel Xeon).", "HSE06 single point, 4 runs (171 atoms): 483 to 1,180 s each on 16 vCPUs (AMD EPYC, Intel Xeon)."]}